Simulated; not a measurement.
{"formula": "Ga2Se3", "space_group": "Imm2", "property": "second-order optical susceptibility", "method": {"name": "r²SCAN perturbation theory to third order, for the electrons at low frequency with the ions held, on the structure from r²SCAN+rVV10", "program": "The DFT code, with our own scripts for the figures over directions", "known_error": "In our tests on CdTe, ZnGeP₂, GaAs and ZnO, whose gaps in r²SCAN are under 1.5 eV, the largest entries were 1.2, 1.2, 1.35 and 3.2 times those measured with infrared light (ZnO's by Zu et al., arXiv:2304.14532), and a smaller entry was far rougher."}, "notes": ["The response has local fields but no excitons, and keeps r²SCAN's own gap, which is about 1.1 eV on its k-mesh, though a mesh can miss the band edges.", "d is half of χ⁽²⁾, in Voigt's notation with x, y and z along a, b and c. Symmetry, and Kleinman's at low frequency, gives the entries that aren't listed, and all change sign in the inverted crystal.", "A powder's d is Kurtz and Perry's root mean square over orientations, which ignores phase matching. The largest d is a size, without its sign."], "caution": "The crystal's structure or ground state is in some doubt; see the notes after the results.", "values": {"powder_d_pm_per_V": 37.1, "largest_d_with_pump_and_harmonic_polarised_alike_pm_per_V": 58.5, "light_polarised_for_that_d": "at θ = 51° from z and φ = 0° from x", "d_pm_per_V": {"d31": -46.5, "d32": 36.8, "d33": -21.6}, "refractive_indices_for_light_polarised": {"along a": 2.648, "along b": 2.653, "along c": 2.618}, "miller_ratio_pm_per_V": 0.174}, "measured": ["Measured on Ga2Se3 (F-43m): refractive index 2.7 (Wemple-DiDomenico fit to the index from reflectance below the gap)."], "structure": {"cell": {"a": 3.834, "b": 11.57, "c": 5.556}, "sites": [["Ga", "4d", 0, 0.1599, 0], ["Se", "2a", 0, 0, 0.2563], ["Se", "4d", 0, 0.3412, 0.2237]], "relaxed_in": "r²SCAN+rVV10", "starting_structure": "a calculated one from the Materials Project"}, "ground_state": {"method": "r²SCAN+rVV10", "program": "dft", "energy_above_hull_meV_per_atom": 7, "magnetic_order": "none"}, "notes_on_the_results": {"notes": ["Miller's ratio is the powder's d over the cube of the mean linear susceptibility. The run bounds its own numerical error at 0.01 pm/V in an entry of d.", "The remaining notes are on the crystal's structure and ground state.", "The crystal lies 7 meV per atom above another structure of this formula, a measured one (COD 2020137) in space group Cc.", "At its size, the gap in r²SCAN+rVV10 is typically 20 to 40% too narrow, by our tests, and can be under half the real one."]}, "run_times": {"this_property": ["r²SCAN DFPT Raman tensors and χ⁽²⁾ with their ground state (5 atoms, 72 k-points, 1,125-point k-mesh for the density and further k-points of its own for the field's response): 6.4 min on 16 vCPUs (Intel Xeon)."]}}